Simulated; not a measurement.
{"formula": "CaNbRu", "space_group": "P4/nmm", "property": "optical response and colour of a metal", "method": {"name": "r²SCAN", "program": "dft", "known_error": "In our tests on 21 metals, its reflectance near 633 nm missed the measured one by 4 percentage points in the median, but by 19 to 28 in copper, TiN and AuAl₂, and in an earlier test by 38 in VN."}, "notes": ["The spectrum is that of independent particles, without local fields or spin–orbit coupling. The free electrons' damping isn't calculated, but taken as 0.1 eV. The transitions between bands are smeared by 0.1 eV, and their lifetimes, which would smooth peaks and dips, are left out.", "A reflectance is a flat surface's at normal incidence, and the colour is that of its mirror reflection in daylight. They and ε are means over polarisations. The film is free-standing and has that mean ε, and the sunlight is AM1.5G. The sphere is far smaller than the wavelength, and a value for a range is a mean over photon energy. The dip is the lowest clear local minimum from 390 to 750 nm, and its place is only rough.", "These are the figures of the magnetic order that is given, and can change much with that order. The plasma energy and colour can be far off if the moments are false.", "The lowest plasmon is taken as the first energy at which ε₁ rises through zero with an ε₂ under 2, or under 5 if that zero is sharp. The strongest peak of energy loss can lie far higher. Over 8 eV ε₁ often grazes zero, so the plasmon can be many eV wide, and another zero could have counted. Its energy hasn't been tested against measurement."], "caution": "The crystal's structure or ground state is in some doubt; see the notes after the results.", "values": {"unscreened_plasma_energy_of_free_electrons_eV": 3.19, "least_unscreened_plasma_energy_over_polarisations_eV": 1.85, "polarisation_of_plasmon_and_onset": "across c", "lowest_plasmon_eV": 12.47, "interband_onset_eV": null, "reflectance_percent": {"450 nm": 40, "550 nm": 47, "633 nm": 49, "650 nm": 49}, "permittivity_at_633_nm": {"ε1": 4.7, "ε2": 19}, "dip_in_reflectance": {"wavelength_nm": 460, "reflectance_percent": 40}, "interband_ε2": {"0.5 eV": 32, "0.75 eV": 20, "1 eV": 19, "1.25 eV": 23, "1.5 eV": 18, "2 eV": 18, "3 eV": 17, "5 eV": 11}, "colour_CIELAB": {"L*": 74, "a*": 0, "b*": 6, "C*": 6}, "sunlight_absorbed_by_an_opaque_piece_percent": 50, "daylight_through_a_10_nm_film_percent": 28, "width_of_hyperbolic_range_eV": 0.0, "absorption_of_a_small_sphere_in_water_um2_per_um3": {"400 to 700 nm": 13, "700 to 1350 nm": 5.8}, "mean_interband_ε2_from_800_to_2500_nm": 22}, "structure": {"origin_choice": 2, "cell": {"a": 4.419, "c": 7.109}, "sites": [["Ca", "2c", 0.25, 0.25, 0.354], ["Nb", "2a", 0.75, 0.25, 0], ["Ru", "2c", 0.25, 0.25, 0.822]], "relaxed_in": "r²SCAN", "starting_structure": "a calculated one from the Alexandria database"}, "ground_state": {"method": "r²SCAN", "program": "dft", "energy_above_hull_meV_per_atom": 104, "magnetic_order": "ferromagnetic"}, "notes_on_the_results": {"notes": ["The free electrons' plasma energy is 3.19 eV (3.7 across c and 1.8 along c). The plasmon is given for light polarised across c, where the crystal conducts best. That polarisation's ε₁ first rises through zero at 0.90 eV, but with an ε₂ of 19 that is too damped to count as a plasmon. The lowest zero that is sharp, or has little loss, is the plasmon at 12.47 eV.", "Up to 8 eV, the mean ε₂ of the transitions between bands has local peaks of 24 at 1.2 eV and 18 at 3.5 eV. For light polarised across c, the ε₂ of the transitions between bands is already over 1 at 0.3 eV, the lowest energy that is looked at, so no onset is given. A clear window, in which it stays under 1 just above the plasmon, is looked for only where the plasmon lies under 5 eV.", "At 633 nm, depending on the polarisation, it reflects 48% across c and 50% along c, a contrast of 2 points.", "Between 0.5 and 5 eV, a small sphere of it in water absorbs with its most prominent peak at 2.57 eV, where its cross-section for each volume is 17 μm² per μm³ and ε is 2.3 + 12i for the polarisation that absorbs most. By 5 eV that cross-section has risen further, to 49. The sphere's plasmon needs ε₁ near −3.5 and a small ε₂.", "From 3.54 eV to 4.93 eV, ε₁ is negative for one polarisation and positive for another, and that is the widest of several such stretches. But to count as hyperbolic it has to be larger in size than ε₂ in both, and no such range is 0.05 eV wide. Within that stretch it comes nearest at 3.88 eV, where ε is −3.5 + 14i across c and 2.4 + 11i along c.", "The remaining notes are on the crystal's structure and ground state.", "DFT often gives a metal weak moments that the real one lacks, so this one's may not be real."]}, "run_times": {"this_property": ["r²SCAN single point with independent-particle optics (6 atoms, 640 k-points, 320-point k-mesh for the optics, 111 bands, k·p interpolation between the k-points, spin-polarised): 2.6 min on 4 vCPUs (Intel Xeon)."]}}